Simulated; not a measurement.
{"formula": "BeCdSn2P4", "space_group": "I-4", "property": "surface energy and band edges", "of": {"face": "(1 2 1)", "terminations": ["half a plane of P, with Sn at 0.16 Å beneath it as cut", "half a plane of P, with Sn at 0.46 Å beneath it as cut"]}, "method": {"name": "r²SCAN on a slab, with HSE06 for the band edges that are marked so", "program": "dft", "known_error": "In our tests on ten faces, ionisation energies were on average 0.4 eV off in HSE06 and 0.8 in r²SCAN, and up to 1.1 and 1.7 too low (MgO), and seven faces' affinities 0.3 and 0.4 eV off on average, and up to 0.9 and 1.2; the surface energy is untested."}, "notes": ["The band edges are the crystal's own, and leave out the face's states in the gap, which either side may hold.", "The cut leaves half of one plane on each side, and a face that ends in a whole plane can have very different values.", "The cut breaks 5.5 Sn–P (2.51 to 2.54 Å), 3.4 Cd–P (2.54 Å) and 2.0 Be–P (2.22 Å) bonds per nm², for the two new faces together.", "The slab's two sides differ, so its energy and stress are their means, and any pair of numbers is in the order of the terminations.", "The slab is bare and stoichiometric. A learned potential (PET-OMat) chose its cut and starting positions, from which r²SCAN relaxed it, with its middle held. A reconstruction may have been missed.", "The values leave out spin–orbit coupling.", "The remaining notes are on the crystal's structure and ground state.", "The gap in r²SCAN is typically 20 to 30% too narrow, by our tests."], "caution": "Some of these results are doubtful; see the notes after them.", "values": {"mean_surface_energy_J_per_m2": 0.82, "ionisation_energy_eV": [5.28, 4.94], "electron_affinity_eV": [4.11, 3.78], "ionisation_energy_hse06_eV": [5.5, 5.14], "electron_affinity_hse06_eV": [3.91, 3.55], "empty_surface_states_below_conduction_bottom_eV": 0.38, "mean_tensile_surface_stress_averaged_over_directions_N_per_m": 1.1, "outer_atoms_move_out_from_slab_middle_A": [{"P": -1.22}, {"P": -0.39}]}, "structure": {"cell": {"a": 5.638, "c": 11.347}, "sites": [["Be", "2a", 0, 0, 0], ["Cd", "2c", 0, 0.5, 0.25], ["Sn", "2b", 0, 0, 0.5], ["Sn", "2d", 0, 0.5, 0.75], ["P", "8g", 0.2232, 0.2279, 0.8858]], "relaxed_in": "r²SCAN", "starting_structure": "a calculated one from the Open Quantum Materials Database", "slab": {"atoms": 128, "thickness_A": 19.7, "surface_cell": {"a": 10.57, "b": 13.87, "gamma": 89.7}}}, "ground_state": {"method": "r²SCAN", "program": "dft", "energy_above_hull_meV_per_atom": 28, "magnetic_order": "none"}, "notes_on_the_results": {"notes": ["Relaxing forms new P–P bonds of 2.18 Å.", "It moves P atoms by up to 2.0 Å, so the values are of a face that has rearranged, and may no longer end as it was cut.", "Another cut of this face gives 0.78 J/m², as the mean of its two sides."]}, "run_times": {"this_property": ["The learned potential PET-OMat, first guess at the structure, which DFT may not use (8 atoms): 6 s on 4 vCPUs (AMD EPYC).", "The learned potential PET-OMat, screening and relaxations of candidate slabs, 3 runs (at most 128 atoms): from 72 s (1 face) to 3.9 min (14 faces) on 16 vCPUs, summing to 6.7 min.", "r²SCAN single point, 26 runs: from 9 s (40 atoms, 6 k-points, cell with vacuum) to 12 min (128 atoms, 24 k-points, cell with vacuum) on 16 vCPUs, summing to 61 min.", "r²SCAN single point, 6 runs: from 13 s (8 atoms, 60 k-points) to 39 s (16 atoms, 40 k-points) on 4 vCPUs (Intel Xeon), summing to 2.3 min.", "r²SCAN relaxation in a fixed cell (40 atoms, 6 k-points, cell with vacuum, 6 steps): 91 s on 4 vCPUs (Intel Xeon 6975P-C).", "r²SCAN relaxation in a fixed cell (80 atoms, 4 k-points, cell with vacuum, 12 steps): 9 s on one H100 GPU.", "r²SCAN single point, 4 runs: from 29 s (8 atoms, 210 k-points) to 1.7 min (40 atoms, 15 k-points, cell with vacuum) on 4 vCPUs, summing to 3.8 min.", "r²SCAN single point (80 atoms, 9 k-points, cell with vacuum): 6 s on one H100 GPU.", "r²SCAN relaxation in a fixed cell, 7 runs (cell with vacuum): from 36 s (64 atoms, 8 k-points, 7 steps) to 2.9 min (64 atoms, 12 k-points, 7 steps) on 16 vCPUs, summing to 12 min.", "r²SCAN single point with band energies, 3 runs (cell with vacuum): from 67 s (64 atoms, 15 k-points, bands at 17 k-points) to 10 min (128 atoms, 9 k-points, bands at 14 k-points) on 16 vCPUs, summing to 16 min.", "r²SCAN single point with band energies, 2 runs (8 atoms, bands at 1 k-point): 9 s (75 k-points) and 14 s (4×4×4 k-mesh) on 4 vCPUs (Intel Xeon).", "HSE06 single point with band energies (8 atoms, 75 k-points, bands at 3 k-points): 23 s on 16 vCPUs (AMD EPYC).", "HSE06 single point, 4 runs (cell with vacuum): from 2.3 min (48 atoms, 8 k-points) to 9.0 min (80 atoms, 4 k-points) on 16 vCPUs, summing to 18 min.", "Together these used 31 vCPU-hours and 14 s of an H100.", "These runs were for 6 cuts of its faces together."]}}